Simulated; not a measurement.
{"conductor": "RhAl (CsCl type)", "space_group": "Pm-3m (221)", "shape": "a free-standing (111) film with both faces ending in Al", "atoms_in_the_bare_cut's_repeat": "Al18Rh17", "nominal_thickness_nm_at_r²SCAN's_lattice": 3.01, "series": ["The (111) films of RhAl (CsCl type) with both faces ending in Al", "Conductors' bare films of about 3 nm in thickness"], "about": "The ballistic conductance counts the channels that are open along the current, with the atoms at rest. It's the most that this perfect periodic structure could pass, with ideal contacts, and isn't a resistivity: a real line conducts far less once it's longer than a mean free path, and roughness can scatter its surface's states most.", "method": "Plane-wave PAW DFT in VASP, in r²SCAN, PBEsol, RPBE and PBEsol+SOC, at 450 eV, with the datasets Al and Rh_pv, about 15 Å of vacuum and no dipole correction. The structure is r²SCAN's, and in PBEsol and RPBE it's scaled evenly to that method's own bulk volume, without being relaxed again. PBEsol+SOC adds spin–orbit coupling to PBEsol's converged potential, without further self-consistency. The self-consistent run, which gives the work function, has a Gaussian smearing of 0.06 eV, and k-points that span 60 Å or more. In its fixed potential we took the bands and their slopes at 52 k-points in r²SCAN. Our own script then continued each level linearly across its cell of that mesh, found the chemical potential at 300 K, and averaged the number of open channels over the electrons' energies. The bulk's values are calculated likewise, along the same direction. The nominal thickness is that of a layer that holds the conductor's atoms at the bulk's mean volume for an atom. The excess energy is at 0 K, over as much of the bulk crystal as its atoms make, with the rest as Al metal. That is a lower bound, as the conductor may form a richer compound before it can stand beside that element. 1 fΩ m² is 10⁻¹⁵ Ω m², and one quantum is 77.5 µS.", "structure_found_by": "It's a flat cut through the crystal. It keeps r²SCAN's bulk lattice along its plane, in the shortest repeat. PBEsol relaxed all its atoms, both as cut and from a shaken start with no symmetry. The shaken one ended no lower, to within 10 meV, so r²SCAN then relaxed the other. Longer repeats and other packings weren't searched, so it needn't be the lowest form, and a real film might reconstruct or break up. r²SCAN's relaxation has 0.1 eV of smearing, and k-points that span 40 Å or more. With those it also tried a start with parallel moments and one with mixed signs. No moment of 0.1 μB stayed that lowers the cell by 3 meV, so the final runs start with no spin.", "tests": "Our sums gave free electrons' exact conductance within 1% in one, two and three dimensions, but they can miscount at a node or a small gap, usually upwards, unless the mesh there is very fine. Several metals' bulk conductances are within about 1% of those that a second code, our DFT code, gave by another method, and CoSi's and CuAl2's within 3%. A finer mesh moved most tested bulks' by at most about 1%. In seven films, of Cu, Ru, Mo, NiAl, MoP, CoSi and NbAs, a cutoff of 600 eV, 5 Å more vacuum, denser k-points or a finer mesh for the bands moved r²SCAN's conductance by at most 1.1%, its excess energy by 0.4% and its work function by 0.03 eV (0.7%). ", "lab_check": "The conductance hasn't been checked against measurements. The work functions missed our check, on 24 clean faces of ten elements, in films of 1.5 nm or more, against Derry, Kern and Worth's recommended values (as arXiv:1902.07811 quotes them). On average r²SCAN's were 0.28 eV (5.9%) off, PBEsol's 0.20 eV (4.2%) and RPBE's 0.41 eV (8.7%), mostly too low, where our mark was 5%. Their changes between faces were 38 to 43% off, against a mark of 35%, though about 89% had the right sign.", "results": {"r²SCAN": {"ballistic_conductance_along": {"[10-1]": {"in_quanta_of_2e2_over_h_per_nm_of_width": 14.1, "per_area_of_the_cross_section_per_fOhm_m2": 0.364, "the_bulk's_per_fOhm_m2": 0.412, "over_the_bulk's": 0.885, "quanta_with_the_chemical_potential_shifted_by_eV": {"-0.2": 15.4, "-0.1": 15.5, "+0.1": 14.6, "+0.2": 15.6}}, "[1-21]": {"in_quanta_of_2e2_over_h_per_nm_of_width": 14.3, "per_area_of_the_cross_section_per_fOhm_m2": 0.368, "the_bulk's_per_fOhm_m2": 0.426, "over_the_bulk's": 0.865, "quanta_with_the_chemical_potential_shifted_by_eV": {"-0.2": 15.3, "-0.1": 15.4, "+0.1": 15.0, "+0.2": 16.1}}}, "density_of_states_at_the_chemical_potential_per_eV_and_atom_of_the_conductor": 0.225, "the_bulk's_density_of_states": 0.217, "work_function_eV": 4.7, "excess_energy_eV_per_atom": 0.087, "excess_energy_per_nominal_surface_J_m2": 1.59}, "PBEsol": {"lengths_scaled_by": 0.9982, "ballistic_conductance_along": {"[10-1]": {"in_quanta_of_2e2_over_h_per_nm_of_width": 14.5, "per_area_of_the_cross_section_per_fOhm_m2": 0.374, "the_bulk's_per_fOhm_m2": 0.423, "over_the_bulk's": 0.886, "quanta_with_the_chemical_potential_shifted_by_eV": {"-0.2": 15.3, "-0.1": 16.0, "+0.1": 14.8, "+0.2": 16.0}}, "[1-21]": {"in_quanta_of_2e2_over_h_per_nm_of_width": 14.7, "per_area_of_the_cross_section_per_fOhm_m2": 0.378, "the_bulk's_per_fOhm_m2": 0.437, "over_the_bulk's": 0.865, "quanta_with_the_chemical_potential_shifted_by_eV": {"-0.2": 15.2, "-0.1": 15.9, "+0.1": 15.2, "+0.2": 16.5}}}, "density_of_states_at_the_chemical_potential_per_eV_and_atom_of_the_conductor": 0.237, "the_bulk's_density_of_states": 0.233, "work_function_eV": 4.64, "excess_energy_eV_per_atom": 0.09, "excess_energy_per_nominal_surface_J_m2": 1.64}, "RPBE": {"lengths_scaled_by": 1.0138, "ballistic_conductance_along": {"[10-1]": {"in_quanta_of_2e2_over_h_per_nm_of_width": 14.6, "per_area_of_the_cross_section_per_fOhm_m2": 0.371, "the_bulk's_per_fOhm_m2": 0.42, "over_the_bulk's": 0.883, "quanta_with_the_chemical_potential_shifted_by_eV": {"-0.2": 14.7, "-0.1": 16.0, "+0.1": 14.7, "+0.2": 16.2}}, "[1-21]": {"in_quanta_of_2e2_over_h_per_nm_of_width": 14.7, "per_area_of_the_cross_section_per_fOhm_m2": 0.374, "the_bulk's_per_fOhm_m2": 0.434, "over_the_bulk's": 0.861, "quanta_with_the_chemical_potential_shifted_by_eV": {"-0.2": 14.7, "-0.1": 16.0, "+0.1": 15.0, "+0.2": 16.7}}}, "density_of_states_at_the_chemical_potential_per_eV_and_atom_of_the_conductor": 0.252, "the_bulk's_density_of_states": 0.254, "work_function_eV": 4.49, "excess_energy_eV_per_atom": 0.074, "excess_energy_per_nominal_surface_J_m2": 1.32}, "PBEsol+SOC": {"lengths_scaled_by": 0.9982, "ballistic_conductance_along": {"[10-1]": {"in_quanta_of_2e2_over_h_per_nm_of_width": 14.6, "per_area_of_the_cross_section_per_fOhm_m2": 0.376, "the_bulk's_per_fOhm_m2": 0.422, "over_the_bulk's": 0.893, "quanta_with_the_chemical_potential_shifted_by_eV": {"-0.2": 15.3, "-0.1": 15.9, "+0.1": 14.8, "+0.2": 15.9}}, "[1-21]": {"in_quanta_of_2e2_over_h_per_nm_of_width": 14.8, "per_area_of_the_cross_section_per_fOhm_m2": 0.381, "the_bulk's_per_fOhm_m2": 0.436, "over_the_bulk's": 0.873, "quanta_with_the_chemical_potential_shifted_by_eV": {"-0.2": 15.2, "-0.1": 15.8, "+0.1": 15.2, "+0.2": 16.5}}}, "density_of_states_at_the_chemical_potential_per_eV_and_atom_of_the_conductor": 0.244, "the_bulk's_density_of_states": 0.234}}, "agreement_on_the_conductance_per_area": {"[10-1]": {"range_across_methods_as_percent_of_their_mean": 3, "it_is": "below the bulk's in every method"}, "[1-21]": {"range_across_methods_as_percent_of_their_mean": 3, "it_is": "below the bulk's in every method"}}, "inside_the_film": {"about": "In r²SCAN. The shares of the conductance along [10-1] weigh each state by its projections on the atoms' spheres, which favour d orbitals.", "layers": 35, "spacings_of_the_top_layers_in_the_bulk_and_here_A": [[0.86, 0.864], [0.86, 0.63], [0.86, 1.076]], "percent_of_the_conductance_by_layer_from_the_top": [["Al", 1.9], ["Rh", 8.1], ["Al", 0.9], ["Rh", 4.7], ["Al", 0.4], ["Rh", 4.5], ["Al", 0.5], ["Rh", 4.5], ["Al", 0.4], ["Rh", 4.6], ["Al", 0.4], ["Rh", 4.9], ["Al", 0.4], ["Rh", 5.3], ["Al", 0.4], ["Rh", 5.3], ["Al", 0.4], ["Rh", 5.3], ["Al", 0.4], ["Rh", 5.3], ["Al", 0.4], ["Rh", 5.3], ["Al", 0.4], ["Rh", 4.9], ["Al", 0.4], ["Rh", 4.6], ["Al", 0.4], ["Rh", 4.5], ["Al", 0.5], ["Rh", 4.5], ["Al", 0.4], ["Rh", 4.7], ["Al", 0.9], ["Rh", 8.1], ["Al", 1.9]], "surface_states": {"about": "States with over three quarters of their weight within 5 Å of the outermost atoms. We haven't tested which of them are topological.", "percent_of_the_conductance": 2, "percent_of_the_atoms_that_lie_there": 34}}, "structure_in_r²SCAN": {"repeat_A": [[4.2107, 0.0, 0.0], [2.1054, 3.6466, 0.0]], "currents'_directions": {"[10-1]": [1.0, 0.0, 0.0], "[1-21]": [0.0, -1.0, 0.0]}, "atoms_A": [["Al", 4.211, 2.431, 7.574], ["Rh", 0.0, 0.0, 8.438], ["Al", 2.105, 1.216, 9.067], ["Rh", 4.211, 2.431, 10.144], ["Al", 0.0, 0.0, 10.916], ["Rh", 2.105, 1.216, 11.814], ["Al", 4.211, 2.431, 12.652], ["Rh", 0.0, 0.0, 13.525], ["Al", 2.105, 1.216, 14.358], ["Rh", 4.211, 2.431, 15.239], ["Al", 0.0, 0.0, 16.083], ["Rh", 2.105, 1.216, 16.953], ["Al", 4.211, 2.431, 17.805], ["Rh", 0.0, 0.0, 18.666], ["Al", 2.105, 1.216, 19.524], ["Rh", 4.211, 2.431, 20.381], ["Al", 0.0, 0.0, 21.242], ["Rh", 2.105, 1.216, 22.1], ["Al", 4.211, 2.431, 22.958], ["Rh", 0.0, 0.0, 23.819], ["Al", 2.105, 1.216, 24.676], ["Rh", 4.211, 2.431, 25.534], ["Al", 0.0, 0.0, 26.395], ["Rh", 2.105, 1.216, 27.247], ["Al", 4.211, 2.431, 28.117], ["Rh", 0.0, 0.0, 28.961], ["Al", 2.105, 1.216, 29.842], ["Rh", 4.211, 2.431, 30.675], ["Al", 0.0, 0.0, 31.548], ["Rh", 2.105, 1.216, 32.386], ["Al", 4.211, 2.431, 33.284], ["Rh", 0.0, 0.0, 34.056], ["Al", 2.105, 1.216, 35.133], ["Rh", 4.211, 2.431, 35.762], ["Al", 0.0, 0.0, 36.626]]}, "run_times": ["r²SCAN relaxation of a bulk crystal, in VASP, 4 runs (1 to 2 atoms): 12 to 41 s each on 16 vCPUs (AMD EPYC, Intel Xeon).", "r²SCAN bands of a bulk crystal, in VASP (2 atoms): 330 s on 16 vCPUs (AMD EPYC).", "PBEsol relaxation of a bulk crystal, in VASP, 4 runs (1 to 2 atoms): 6 to 13 s each on 16 vCPUs (AMD EPYC).", "PBEsol bands of a bulk crystal, in VASP (2 atoms): 99 s on 16 vCPUs (AMD EPYC).", "RPBE relaxation of a bulk crystal, in VASP, 4 runs (1 to 2 atoms): 6 to 17 s each on 16 vCPUs (AMD EPYC, Intel Xeon).", "RPBE bands of a bulk crystal, in VASP (2 atoms): 109 s on 16 vCPUs (AMD EPYC).", "PBEsol bands with spin–orbit coupling of a bulk crystal, in VASP (2 atoms): 433 s on 16 vCPUs (AMD EPYC).", "PBEsol relaxation of a film, in VASP, 2 runs (35 atoms): 778 to 1,878 s each on 32 vCPUs (Intel Xeon).", "r²SCAN relaxation of a film, in VASP (35 atoms): 2,407 s on 32 vCPUs (Intel Xeon).", "r²SCAN single point of a film, in VASP, 2 runs (35 atoms): 2,022 to 2,075 s each on 32 vCPUs (Intel Xeon).", "r²SCAN bands of a film, in VASP (35 atoms): 2,204 s on 32 vCPUs (Intel Xeon).", "r²SCAN single point of a bulk crystal, in VASP, 2 runs (1 to 2 atoms): 20 to 68 s each on 16 vCPUs (AMD EPYC, Intel Xeon).", "PBEsol bands of a film, in VASP (35 atoms): 1,291 s on 32 vCPUs (Intel Xeon).", "PBEsol single point of a bulk crystal, in VASP, 2 runs (1 to 2 atoms): 5 to 27 s each on 16 vCPUs (AMD EPYC, Intel Xeon).", "RPBE bands of a film, in VASP (35 atoms): 958 s on 32 vCPUs (Intel Xeon).", "RPBE single point of a bulk crystal, in VASP, 2 runs (1 to 2 atoms): 32 to 37 s each on 16 vCPUs (AMD EPYC).", "PBEsol bands with spin–orbit coupling of a film, in VASP (35 atoms): 3,507 s on 32 vCPUs (Intel Xeon)."]}